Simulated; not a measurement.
{"formula": "Li2LaLuPd2Sn2", "space_group": "P-4m2", "property": "band gap", "method": {"name": "HSE06, without phonons or spin–orbit coupling, but for the values that name the coupling", "program": "dft", "known_error": "In our tests on nine compounds of Pd, Pt or Ir without moments, none an oxide, fluoride or chloride, HSE06 missed the measured gap by 0.3 eV on average, either way."}, "notes": ["HSE06's band edges were sought on its k-mesh, at points where the ground state's bands lie at or near their edges, and where its own levels pointed to a narrower gap. So a place that symmetry doesn't fix is usually taken from those bands, and is only rough.", "The change that spin–orbit coupling makes to the gap is from HSE06 made self-consistent with it.", "Coordinates of k are in the reciprocal axes of the conventional cell."], "caution": "Some of these results are doubtful; see the notes after them.", "structure": {"cell": {"a": 4.81, "c": 6.811}, "sites": [["Li", "2g", 0, 0.5, 0.2655], ["La", "1a", 0, 0, 0], ["Lu", "1c", 0.5, 0.5, 0.5], ["Pd", "2g", 0, 0.5, 0.728], ["Sn", "1b", 0.5, 0.5, 0], ["Sn", "1d", 0, 0, 0.5]], "relaxed_in": "r²SCAN", "starting_structure": "a calculated one from the Open Quantum Materials Database"}, "values": {"band_gap_eV": 0.06, "gap_type": "indirect", "valence_top_at": "near k = (0.19, 0, 0)", "conduction_bottom_at": "Z", "least_direct_gap_eV": 0.42, "least_direct_gap_at": "Γ", "band_gap_with_spin_orbit_eV": 0.06, "least_direct_gap_with_spin_orbit_eV": 0.4}, "ground_state": {"method": "r²SCAN", "program": "dft", "energy_above_hull_meV_per_atom": 24, "band_gap_eV": 0.0, "band_gap_with_spin_orbit_eV": 0.0, "magnetic_order": "none"}, "notes_on_the_results": {"notes": ["In so narrow a gap the coupling may have inverted the bands, which this calculation doesn't check.", "The remaining notes are on the crystal's structure and ground state.", "The ground state's bands, in r²SCAN, touch or overlap only slightly, and that functional can close a real gap."]}, "run_times": {"this_property": ["HSE06 single point with band energies, 2 runs (8 atoms, 108 k-points): 20 s (bands at 3 k-points) and 95 s (bands at 5 k-points) on 16 vCPUs.", "HSE06+SOC single point with band energies, 2 runs (8 atoms, 108 k-points): 2.5 min (bands at 2 k-points) and 8.6 min (bands at 3 k-points) on 16 vCPUs.", "Together these used 3.5 vCPU-hours."]}}